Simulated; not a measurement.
{"formula": "SrWON2", "space_group": "Pmc2_1", "property": "spin–orbit splittings at the band edges", "method": {"name": "r²SCAN with spin–orbit coupling", "program": "dft", "known_error": "In our tests on 11 semiconductors with no atom heavier than tellurium, r²SCAN's split-off energies were typically 5% under the measured ones (in Carrier and Wei, arXiv:cond-mat/0403409), while its gaps are usually too narrow, and its spin splittings have had only one test against measurement (Sakano et al., arXiv:1205.3005)."}, "notes": ["The bands, and so the gap, were made self-consistent with spin–orbit coupling, with no atom moved.", "Coordinates of k are in the reciprocal axes of the conventional cell."], "caution": "Some of these results are doubtful; see the notes after them.", "values": {"r²SCAN_gap_without_the_coupling_eV": 0.65, "r²SCAN_gap_with_the_coupling_eV": 0.62, "valence_top_at": "near k = (0.5, 0.02, 0)", "conduction_bottom_at": "near k = (0, 0.04, 0)", "valence_spin_splitting_meV": 4, "valence_spin_splitting_coefficient_α_eV_Å": 0.1, "conduction_spin_splitting_meV": 15, "conduction_spin_splitting_coefficient_α_eV_Å": 0.16}, "structure": {"cell": {"a": 3.885, "b": 5.75, "c": 5.808}, "sites": [["Sr", "2a", 0, 0.2293, 0], ["W", "2b", 0.5, 0.2732, 0.4899], ["O", "2b", 0.5, -0.0063, 0.3125], ["N", "2a", 0, 0.2454, 0.5448], ["N", "2b", 0.5, 0.5124, 0.7653]], "relaxed_in": "r²SCAN", "starting_structure": "a calculated one from the Open Quantum Materials Database"}, "ground_state": {"method": "r²SCAN", "program": "dft", "energy_above_hull_meV_per_atom": 30, "magnetic_order": "none"}, "notes_on_the_results": {"notes": ["r²SCAN's gap with the coupling, 0.62 eV, is well under HSE06's with spin–orbit coupling, 1.16, which can make the spin splittings many times too large.", "Without the coupling, neither edge is a threefold level that lies clear of the other bands, so no split-off energy is given.", "Spins at the valence edge: the band's two branches lie 4.2 meV apart. The edge lies 0.023 Å⁻¹ from the zone-boundary point k = (0.5, 0, 0), where time reversal makes them meet, and 1.1 meV higher than the band there. Near that point they part by 2αk, with a linear coefficient α of 0.10 eV Å along [0 1 0] and next to nothing across it. The spins keep mostly to one axis, along [1 0 0]. Their component along it makes up 96% of their squared length, with each direction of k weighted by its splitting squared. Rashba's pattern makes up 30% of the spins' squared length, with the same weights.", "Spins at the conduction edge: the band's two branches lie 15 meV apart. The edge lies 0.046 Å⁻¹ from Γ, where time reversal makes them meet, and 3.7 meV lower than the band there. Near Γ they part by 2αk, with a linear coefficient α of 0.16 eV Å along [0 1 0], 0.14 along [1 0 0], and next to nothing at right angles to both. The spins turn the opposite way to k as k goes round the point, in Dresselhaus's pattern. Their component along any one axis makes up at most 59% of their squared length, with each direction of k weighted by its splitting squared. Rashba's pattern makes up 1% of the spins' squared length, with the same weights.", "The remaining notes are on the crystal's structure and ground state.", "The crystal lies 30 meV per atom above another structure of this formula, one from OQMD in space group P1.", "At its size, the gap in r²SCAN is typically 20 to 40% too narrow, by our tests, and can be under half the real one."]}, "run_times": {"this_property": ["r²SCAN+SOC single point with band energies (10 atoms, 120 k-points, with a search for the band edges over many further k-points): 31 s on 16 vCPUs (Intel Xeon)."]}}